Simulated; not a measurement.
{"step": "CH3CHCH2* → CH2CHCH2* + H*", "face": "PtSi(011)", "about": "Part of a network of reactions for the thermal atomic layer deposition of PtSi on itself. The slab was cut from the crystal at rev-vdW-DF2's lattice (a = 5.657, b = 3.626, c = 5.967 Å), and is 8.2 Å thick, with its lowest 50% of atoms held and Si outermost. In rev-vdW-DF2 it had the lowest surface energy of 37 endings of 9 low-index faces that aren't polar, each in its smallest cell, at chemical potentials midway between those of the film's equilibria with its two neighbouring solids. In rev-vdW-DF2's tests of this slab with Cl, CO and an adatom, a finer k-mesh than the energies' moved an energy of adsorption by up to 0.02 eV (1.4%), and more held layers by 0.11 eV (9.7%), where the percentages are of those energies' mean size.", "method": "Plane-wave PAW DFT in our DFT code. rev-vdW-DF2 made the structures and vibrations, from starts that learned potentials proposed, and r²SCAN+rVV10, optB88-vdW and RPBE are single points on those structures. optB88-vdW is close kin to rev-vdW-DF2, so their agreement shows little, and RPBE has no dispersion, so it binds large fragments too weakly. A star marks what is adsorbed. Each fragment is alone in its cell on a clean face, where a film that grows is crowded and rough. Energies are electronic, with no zero-point energy unless they say so. The slab is Pt48Si48, with its lowest 48 atoms held, in a cell of 1.58 nm² by 25 Å, with a dipole correction. Its k-mesh is 2×2 shifted for structures and 2×2 shifted for energies, which are extrapolated from a Gaussian smearing of 0.2 eV. Each energy had a search for lower electronic states. rev-vdW-DF2's also tested for a magnet, and the other methods have spin only where it found one. Wavenumbers are with the slab held still, so by the reduced mass the stretch of a bond to one of its atoms is too low, by up to about half where that atom is much the lighter. Reactants and products are each at their lowest found, and apart, from runs that aren't among those timed here. Free molecules and solids were relaxed in rev-vdW-DF2 too, in cells and meshes of their own, and each method has one cutoff for them and the slab. Atoms count as bonded within 1.22 times the sum of their covalent radii plus 0.1 Å, and hollows of different stacking aren't told apart.", "search": "The learned potential PET-MAD began 18 scans and 40 guesses with the bonds half made, and refined the lowest, which it also tried at 24 other places. Another learned potential climbed from 32 copies of the lowest tops. A second search began from a low pose of CH3CHCH2* that DFT had relaxed, and DFT also tried pulling that apart. DFT tried 5 of the lowest paths, and a lower one may exist. Moves between sites and conformers are taken to be faster than the step. One calculator jumped between all these structures, which is the likely cause of any warning on its trajectory's energy.", "known_errors": ["Against 15 barriers of small molecules on Ru, Rh, Ir and NiAl, derived from measurements (three are those of functionals that match molecular beams, one of them RPBE), the mean absolute error was 0.41 eV (46% of the mean size) in rev-vdW-DF2, 0.50 (55%) in r²SCAN+rVV10, 0.35 (39%) in optB88-vdW and 0.16 (18%) in RPBE. On average rev-vdW-DF2 put the 7 from the gas 0.56 eV (77%) too low, the 5 splittings on the surface 0.29 eV (31%) too low and the 3 recombinations 0.28 eV (22%) too high. In rev-vdW-DF2, 29 differences between them of over 0.2 eV (0.87 on average) were 58% off, and 86% had the right sign. So rev-vdW-DF2 missed our pass mark (0.2 eV and 25%, with differences under 50% off and 85% right in sign). RPBE met it. Trends between faces are barely tested. No measured case had a halogen, a precursor or a large ligand, or was on Mo or a silicide.", "A random 162 steps were searched again on PET-MAD alone, about three times as hard and from another seed. In rev-vdW-DF2 its top was over 0.1 eV lower (about 14% of a typical barrier) in 24, and that much higher in 11. Only 10 of the lower ones were converged saddles that lead to the products, and those were at most 0.5 eV lower.", "As a test of the program alone, VASP made r²SCAN+rVV10 single points on the same structures for 1099 steps of smaller fragments without spin. Its barriers differed from our DFT code's by a mean 0.004 eV (0.6% of their mean size), and by at most 0.03."], "outcome": "On the lowest proposed path DFT found no saddle, and its start relaxed straight to the products. The top is no stationary point: DFT relaxed it with its reacting coordinates held where PET-MAD's path was highest, and with springs on any other bond within the adsorbate that was about to part.", "top_above_the_reactants_eV": {"rev-vdW-DF2": 1.11, "r²SCAN+rVV10": 1.21, "optB88-vdW": 1.12, "RPBE": 1.11, "range": "0.10 eV, 9% of their mean size (0.10 eV without RPBE)"}, "top_above_the_free_molecule_eV": {"rev-vdW-DF2": -0.62, "r²SCAN+rVV10": -0.85, "optB88-vdW": -0.59, "RPBE": 0.01, "range": "0.86 eV, 166% of their mean size (0.26 eV without RPBE)", "signs": "too near zero to tell"}, "reaction_energy_eV": {"rev-vdW-DF2": -0.04, "r²SCAN+rVV10": -0.19, "optB88-vdW": 0.03, "RPBE": 0.14, "range": "0.33 eV, of values near zero (0.22 eV without RPBE)", "signs": "differ, but only by RPBE's"}, "rates": {"about": "By transition-state theory, at kT/h over the highest in free energy of the top and the two sides, with no tunnelling, diffusion or count of equivalent paths. Where two fragments meet, a constant is per site, and is to be multiplied by both coverages. The adsorbate's atoms vibrate harmonically on a rigid slab, with imaginary modes and those under 50 cm⁻¹ raised to that, which understates the entropy of what is loosely bound.", "°C": [200, 300, 400], "forward": {"rev-vdW-DF2_zero_point_change_to_the_top_eV": -0.11, "rev-vdW-DF2_prefactor_over_the_top_at_300_°C_per_s": "5.7e+12", "log10_rate_constant_per_s": {"rev-vdW-DF2": [2.1, 4.0, 5.3], "r²SCAN+rVV10": [1.0, 3.1, 4.6], "optB88-vdW": [1.9, 3.8, 5.2], "RPBE": [2.0, 4.0, 5.3], "range": [1.1, 0.9, 0.7], "range_without_RPBE": [1.1, 0.9, 0.7]}}, "backward": {"rev-vdW-DF2_zero_point_change_to_the_top_eV": 0.01, "rev-vdW-DF2_prefactor_over_the_top_at_300_°C_per_s": "2.0e+13", "log10_rate_constant_per_s": {"rev-vdW-DF2": [1.0, 3.2, 4.7], "r²SCAN+rVV10": [-1.7, 1.0, 2.8], "optB88-vdW": [1.6, 3.6, 5.1], "RPBE": [2.9, 4.7, 6.1], "range": [4.6, 3.7, 3.3], "range_without_RPBE": [3.3, 2.6, 2.3]}}, "from_the_gas": {"about": "Of an ideal gas that is trapped at every collision, and then either leaves or takes this step, on 15 sites a nm².", "collisions_per_site_and_s_at_10_Pa": [12000.0, 11000.0, 10000.0], "log10_chance_per_collision": {"rev-vdW-DF2": [0.0, -0.1, -0.4], "r²SCAN+rVV10": [0.0, 0.0, 0.0], "optB88-vdW": [0.0, -0.2, -0.5], "RPBE": [-4.9, -4.9, -4.8], "range": [4.9, 4.9, 4.8], "range_without_RPBE": [0.0, 0.2, 0.5]}}}, "in_rev-vdW-DF2": {"apart": {"CH3CHCH2*": "C to 1 Si (×2)", "CH2CHCH2*": "C to 1 Si (×2); C to 1 Pt", "H*": "H to 1 Si"}, "along_the_path": {"top": {"eV_against_the_top_on_the_structures_mesh": 0.0, "parting_C6–H7_Å": 1.19, "bonded": "C to 1 Si"}, "after": {"eV_against_the_top_on_the_structures_mesh": -0.72, "parting_C6–H7_Å": 2.79, "bonded": "C to 1 Si; H to 1 Si"}}, "at_the_top": {"bonds_to_the_slab_Å": {"C1–Si(s)": [1.98]}, "own_bonds_Å": {"C1–H2": 1.1, "C1–H3": 1.1, "C1–C4": 1.44, "C4–H5": 1.09, "C4–C6": 1.43, "C6–H7": 1.19, "C6–H8": 1.1, "C6–H9": 1.1}, "bader_charge_e": -0.34, "bader_charges_e": {"C1": -0.54, "H2": 0.04, "H3": 0.06, "C4": -0.02, "H5": 0.05, "C6": -0.03, "H7": 0.01, "H8": 0.04, "H9": 0.05}, "work_function_eV": {"clean": 5.07, "with_it": 4.5}, "largest_move_of_a_slab_atom_Å": 0.07, "wavenumbers_cm-1": "40 83 119 188 260 343 403 449 677 766 887 913 983 989 1135 1169 1217 1286 1355 1414 1444 1876 2951 2977 3031 3051 3073", "structure_Å": "C1 0.00 0.00 1.89; H2 -1.05 0.21 2.11; H3 0.64 0.87 2.09; C4 0.51 -1.25 2.40; H5 1.60 -1.38 2.40; C6 -0.31 -2.37 2.73; H7 -0.55 -2.99 1.75; H8 -1.32 -2.11 3.08; H9 0.17 -3.12 3.36; Si(s) 0.21 -0.19 -0.07"}}, "notes": ["Another path has a saddle in rev-vdW-DF2, at +0.33 eV from this top.", "No barrier was sought between the gas and its adsorbed state."], "run_times": ["a search for a fragment's poses with the learned potential PET-MAD (105 atoms): 695 s on 16 vCPUs (Intel Xeon).", "a search for a step's saddles with the learned potential PET-MAD, 2 runs (105 atoms): 1,106 to 1,522 s each on 16 vCPUs (AMD EPYC, Intel Xeon).", "rev-vdW-DF2 search for a saddle and its ends in our DFT code, with the learned potential PET-MAD choosing the steps, 4 runs (105 atoms): 1,439 to 6,390 s each on 16 vCPUs (AMD EPYC, Intel Xeon).", "rev-vdW-DF2 relaxation of a slab in our DFT code (96 atoms): 43 s on 16 vCPUs (AMD EPYC).", "rev-vdW-DF2 single point on a slab in our DFT code, with a search for lower electronic states, 3 runs (96 to 105 atoms): 25 to 404 s each on 16 vCPUs (AMD EPYC).", "r²SCAN+rVV10 single point on a slab in our DFT code, with a search for lower electronic states, 2 runs (96 to 105 atoms): 137 to 159 s each on 16 vCPUs (AMD EPYC).", "optB88-vdW single point on a slab in our DFT code, with a search for lower electronic states, 2 runs (96 to 105 atoms): 42 to 67 s each on 16 vCPUs (AMD EPYC, Intel Xeon).", "RPBE single point on a slab in our DFT code, with a search for lower electronic states, 2 runs (96 to 105 atoms): 25 to 32 s each on 16 vCPUs (AMD EPYC).", "searches for saddles and their ends with a learned potential, and not DFT (105 atoms): 16 s on one shared H100.", "rev-vdW-DF2 force constants of an adsorbate by finite differences in our DFT code, 2 runs (105 atoms): 816 to 952 s each on 16 vCPUs (Intel Xeon)."]}